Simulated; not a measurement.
{"formula": "Pa", "space_group": "Fm-3m", "property": "relaxed structure and formation energy", "method": {"name": "r²SCAN", "program": "dft", "known_error": "On elements in our tests, it missed measured volumes by 1.5% on average. Its competing phases and elements may have used any of our builds. Put on one zero, their energies agreed within 0.13 meV per atom in nine of ten, but about one magnetic run in fifty ended in another state."}, "notes": ["A learned potential took the relaxation's first steps, and DFT finished it. No distortion of lower symmetry was looked for, except any that an order of spins or orbitals brings, so the crystal may be unstable against one.", "The values with spin–orbit coupling rest on a further run, with no atom moved. All the others leave it out.", "The hull is built from a list of measured and predicted phases of these elements, in the same method. Most of those were relaxed by a learned potential and then loosely by DFT, which in a few left the potential's cell as it was.", "In our tests the cohesive energies of Th to Cm missed by up to 1 eV per atom.", "The states at the Fermi level are averaged over about 0.1 eV.", "A real form can lie above another if it is made at high pressure or temperature. DFT can also misrank two forms, as r²SCAN puts rutile above anatase, and hcp Co above bcc.", "Protactinium has no stable isotope, so this crystal is radioactive.", "DFT can miss strong correlation in the 5f bands of protactinium, so the real states at the Fermi level may be quite different."], "values": {"formation_energy_eV_per_atom": 0.032, "energy_above_hull_meV_per_atom": 32, "cohesive_energy_eV_per_atom": 6.34, "band_gap_eV": 0.0, "states_at_fermi_level_per_eV_per_atom": 1.51, "unenhanced_sommerfeld_coefficient_mJ_per_K2_per_mol_of_atoms": 3.57, "density_g_per_cm3": 15.28, "volume_Å3_per_atom": 25.11, "magnetic_order": "none", "formation_energy_with_spin_orbit_eV_per_atom": 0.031, "band_gap_with_spin_orbit_eV": 0.0, "states_at_fermi_level_with_spin_orbit_per_eV_per_atom": 1.54, "dimensions_of_bonding": 3, "is_polar": false, "nearest_neighbours_Å": {"Pa–Pa": 3.29}, "neighbours": {"Pa": "12 Pa at 3.29 Å [cuboctahedron]"}}, "measured": ["Measured on Pa (I4/mmm): Sommerfeld coefficient 5 mJ/(K²·mol of atoms) (single crystal, small sample calorimetry).", "Measured on Pa (phase not stated): band gap 0 eV (metallic, no gap).", "Measured on Pa (I4/mmm): cohesive energy 606.7 kJ/mol (enthalpy of atomisation).", "Measured on Pa (I4/mmm): cohesive energy 607 kJ/mol (enthalpy of atomisation at 298.15 K).", "Measured on Pa (I4/mmm): cohesive energy 606.7 kJ/mol, or 6.288 eV per atom (standard enthalpy of atomisation).", "Measured on Pa (I4/mmm): density 15.4 g/cm³ (293 K, given as specific gravity).", "Measured on Pa (bct, I4/mmm): density 15.4 g/cm³.", "Measured on Pa (alpha, body-centred tetragonal, I4/mmm): density 15.37 g/cm³.", "Measured on Pa (I4/mmm): volume 24.94 Å³/atom (diffraction)."], "structure": {"cell": {"a": 4.649}, "sites": [["Pa", "4a", 0, 0, 0]], "relaxed_in": "r²SCAN", "before_relaxation": {"source": "a calculated one from the Materials Project", "space_group": "Fm-3m", "cell": {"a": 4.655}, "sites": [["Pa", "4a", 0, 0, 0]]}}, "notes_on_the_results": {"notes": ["The formation energy is relative to tetragonal Pa.", "Another structure of this formula, a measured one (COD 2310022) in space group I4/mmm, lies 30 meV per atom below the crystal. That structure has a formation energy of 0.001 eV per atom and 24.5 Å³ per atom, and is listed with 1 atom in its primitive cell. On its own mesh of k-points, that structure's gap is zero in r²SCAN.", "The relaxed crystal is itself among the listed phases, one from the Materials Project, and the Materials Project or the COD lists a sample in its space group.", "No lower state came from starting with parallel spins. The first, coarse run had moments, which died in the relaxation."]}, "run_times": {"relaxation_and_ground_state": ["r²SCAN single point, 3 runs (1 atom): from 5 s (7×7×7 k-mesh, spin-polarised) to 5 s (13×13×13 k-mesh, light settings) on 4 vCPUs (AMD EPYC), summing to 15 s.", "r²SCAN relaxation, 3 runs (1 atom, 5 steps): from 9 s (20×20×20 k-mesh) to 11 s (15×15×15 k-mesh, spin-polarised) on 4 vCPUs (AMD EPYC), summing to 31 s.", "r²SCAN single point with band energies (1 atom, 12×12×12 k-mesh, bands at 256 k-points): 5 s on 4 vCPUs (AMD EPYC).", "r²SCAN single point with density of states (1 atom, 5,488 k-points): 7 s on 4 vCPUs (AMD EPYC).", "r²SCAN+SOC single point with density of states (1 atom, 5,488 k-points): 10 s on 4 vCPUs (AMD EPYC).", "Together these used 4.5 vCPU-minutes."]}}